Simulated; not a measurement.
{"formula": "Bi2FeTiO6", "space_group": "P1", "property": "electronic permittivity and Born charges", "method": {"name": "HSE06 perturbation theory, with the ions held, on the structure from r²SCAN+U (U = 2.5 eV on Fe and 1.4 eV on Ti), in its magnetic order", "program": "dft", "known_error": "In our tests of HSE06 on 15 magnetic insulators, beside four in which it gave no value or didn't finish, the electronic permittivity was typically 6% from the measured one, and no crystal's mean error was much over 10%, except in two compounds of Eu, whose values were 20 and 51% too high."}, "notes": ["The indices and the reflectance, at normal incidence, hold well below the gap and above the vibrations, and the polarisability is by Clausius and Mossotti's relation. A single permittivity is a mean over directions, and the single index and the reflectance follow from the mean electronic permittivity. The principal indices are listed lowest first, and the birefringence is their spread.", "Tensors have x along a and y in the plane of a and b, and a Born tensor is that of the atom at its site's listed position, with a row for each direction of the field. An element's sites are numbered in the structure's order.", "The structure's stability wasn't tested in HSE06.", "The values leave out spin–orbit coupling.", "The remaining notes are on the crystal's structure and ground state.", "In our tests on oxides, the gap in r²SCAN with a U missed measured ones by 0.5 eV on average, and was about as often too wide as too narrow.", "With spin–orbit coupling a gap in r²SCAN+U is usually too narrow, so it needn't be nearer the real one than the gap without.", "r²SCAN+U can choose the wrong magnetic order, or give one to a crystal that really has none.", "With a U, an order of the d orbitals can distort a crystal far more than it really does."], "caution": "The crystal's structure or ground state is in some doubt; see the notes after the results.", "values": {"electronic_permittivity": 5.81, "refractive_index": 2.41, "principal_refractive_indices": [2.347, 2.426, 2.455], "birefringence": 0.109, "reflectance_below_the_gap": 0.171, "electronic_polarisability_Å3_per_formula_unit": 19.0, "electronic_permittivity_tensor": [[6.02, 0.03, -0.01], [0.03, 5.89, -0.01], [-0.01, -0.01, 5.51]], "born_charges_e": [{"site": "Bi1", "mean": 4.85, "tensor": [[5.3, -0.37, 0.06], [0.2, 5.17, 0.03], [0.12, 0.09, 4.08]]}, {"site": "Bi2", "mean": 4.49, "tensor": [[4.54, 0.29, -0.1], [0.01, 4.22, -0.07], [-0.13, -0.11, 4.69]]}, {"site": "Fe", "mean": 2.62, "tensor": [[2.83, -0.03, -0.21], [-0.25, 2.69, 0.14], [-0.19, 0.07, 2.33]]}, {"site": "Ti", "mean": 5.16, "tensor": [[5.54, 0.44, -0.1], [-0.25, 5.32, -0.14], [-0.15, -0.1, 4.62]]}, {"site": "O1", "mean": -2.78, "tensor": [[-2.46, 0.23, 0.39], [0.65, -3.09, 0.34], [0.47, 0.26, -2.79]]}, {"site": "O2", "mean": -2.97, "tensor": [[-2.47, -0.29, 0.78], [-0.46, -3.95, 0.41], [0.91, 0.64, -2.49]]}, {"site": "O3", "mean": -2.91, "tensor": [[-3.32, 0.88, -0.05], [0.7, -2.84, -0.82], [0.08, -0.86, -2.56]]}, {"site": "O4", "mean": -2.76, "tensor": [[-2.75, -0.64, -0.52], [-0.39, -2.78, 0.04], [-0.61, 0.25, -2.74]]}, {"site": "O5", "mean": -2.92, "tensor": [[-3.91, -0.69, -0.52], [-0.7, -2.42, 0.53], [-0.64, 0.45, -2.43]]}, {"site": "O6", "mean": -2.78, "tensor": [[-3.31, 0.17, 0.27], [0.48, -2.32, -0.46], [0.15, -0.7, -2.7]]}]}, "structure": {"cell": {"a": 5.575, "b": 5.648, "c": 5.658, "alpha": 92.71, "beta": 118.37, "gamma": 118.22}, "sites": [["Bi", "1a", 0, 0, 0], ["Bi", "1a", 0.0176, 0.5134, 0.508], ["Fe", "1a", 0.4565, 0.2314, 0.674], ["Ti", "1a", 0.4457, 0.7281, 0.164], ["O", "1a", 0.3072, 0.3964, 0.8501], ["O", "1a", 0.3477, 0.4745, 0.3561], ["O", "1a", 0.47, 0.0343, 0.3543], ["O", "1a", 0.4699, 0.9193, 0.8536], ["O", "1a", 0.901, 0.8903, 0.3372], ["O", "1a", 0.9512, 0.5729, 0.8694]], "relaxed_in": "r²SCAN+U (U = 2.5 eV on Fe and 1.4 eV on Ti)", "starting_structure": "a calculated one from the Materials Project"}, "ground_state": {"method": "r²SCAN+U", "program": "dft", "energy_above_hull_meV_per_atom": 39, "magnetic_order": "antiferromagnetic"}, "notes_on_the_results": {"notes": ["The remaining notes are on the crystal's structure and ground state.", "The crystal's relaxation began in space group R3 with 10 atoms in the primitive cell, and didn't keep that symmetry."]}, "run_times": {"this_property": ["HSE06 single point (20 atoms, 3×3×3 k-mesh, spin-polarised): 11 min on 16 vCPUs (Intel Xeon).", "HSE06 DFPT permittivity and Born charges with their ground state (20 atoms, 3×3×3 k-mesh, further k-points of its own for the field's response, spin-polarised): 8.6 min on 32 vCPUs (Intel Xeon).", "Together these used 7.5 vCPU-hours."]}}